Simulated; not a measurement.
{"formula": "Ni2PtNpO8", "space_group": "Cmmm", "property": "magnetic ordering temperature, exchange couplings and magnons", "method": {"name": "r²SCAN linear response, with a classical Monte Carlo", "program": "The DFT code and UppASD 6.0.2", "known_error": "For each of ten metals of 3d elements in our tests, it gave too high an ordering temperature, by a factor of up to two, and for SrFeO₃ by four."}, "notes": ["The spins are turned slightly, with all the electrons free to relax, and the energy is mapped on E = −Σ J e·e over pairs of unit vectors, so a positive J favours parallel spins.", "The response is on a k-mesh of 864 points, with 132 empty bands and a smearing of 0.1 eV.", "The response leaves out the U with which the crystal was relaxed.", "The Curie–Weiss temperature is much rougher than an ordering temperature, and can have the wrong sign where couplings compete.", "An element's sites are numbered as they come in the structure.", "The remaining notes are on the crystal's structure and ground state.", "The ground state's moments on neptunium are the spins alone, without the orbital moments that spin–orbit coupling brings. The real moments on neptunium, and their order, may be quite different, or they may vanish.", "r²SCAN+U can choose the wrong magnetic order, or give one to a crystal that really has none."], "caution": "Some of these results are doubtful; see the notes after them.", "values": {"curie_temperature_K": null}, "structure": {"cell": {"a": 6.403, "b": 6.705, "c": 6.25}, "sites": [["Ni", "4k", 0, 0, 0.2405], ["Pt", "2b", 0.5, 0, 0], ["Np", "2c", 0.5, 0, 0.5], ["O", "4g", 0.2003, 0, 0], ["O", "4h", 0.1914, 0, 0.5], ["O", "8n", 0, 0.3017, 0.2394]], "relaxed_in": "r²SCAN+U (U = 2.4 eV on Ni and 1 eV on Np)", "starting_structure": "a calculated one from the Alexandria database"}, "ground_state": {"method": "r²SCAN+U", "program": "dft", "energy_above_hull_meV_per_atom": 39, "magnetic_order": "ferromagnetic"}, "notes_on_the_results": {"notes": ["Because of the f moments of Np, none of the figures below is given as a value.", "An oxide or a halide without a gap is often a false metal, whose couplings can be far from the real crystal's.", "In this calculation it is a metal. Its spins are Ni 1.94 and Np 1.12 μB, with what they induce around them. The moments on Pt (0.14 μB) and O1 (0.28 μB) count as induced, and not as spins. Spin–orbit coupling is left out, and the functional describes the f moments of Np badly, so what follows may be far from the truth.", "The chief couplings in meV, each with the first atom's number of such neighbours: Ni–Ni +56.6 (1 at 3.01 Å), +16.3 (1 at 3.24 Å), +2.5 (4 at 5.66 Å), +10.2 (2 at 6.40 Å); Ni–Np +4.0 (2 at 3.59 Å), +4.3 (2 at 3.72 Å).", "All of one atom's couplings add up to: Ni +132, Np +32.8 meV. The model fades them out between 7 and 14 Å, and each sum is of the faded ones, though the chief couplings are given whole.", "In the model this order is stable against every small turn, so no spiral, canting or other order lies lower.", "In a classical Monte Carlo (UppASD) it orders at 312 K, against 463 K in mean field. The Curie–Weiss temperature is +445 K.", "Magnons, by UppASD's linear spin-wave theory without anisotropy: their band is 229 meV wide, and the stiffness D of ħω = Dq² is 343 meV Å², the geometric mean of three principal values that run from 220 to 490. That is an exchange stiffness A of 5.1 pJ/m. The higher magnons would be broadened by the electrons' spin flips.", "The remaining notes are on the crystal's structure and ground state.", "The crystal comes out as a metal with its U, which suits insulators: a U favours moments, and an order of charges or orbitals that would open a gap can be missed."]}, "run_times": {"this_property": ["r²SCAN single point (12 atoms, 108 k-points, spin-polarised, light settings): 33 s on 4 vCPUs (Intel Xeon).", "r²SCAN single point with exchange couplings (12 atoms, 864 k-points, spin-polarised): 87 min on 16 vCPUs (Intel Xeon).", "UppASD, classical Heisenberg Monte Carlo temperature scan with the model's ground state and spin waves (3 spins and 372 couplings per cell, supercells of some thousands of spins): 21 s on 16 vCPUs (AMD EPYC).", "Together these used 23 vCPU-hours."]}}